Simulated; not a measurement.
{"material": "amorphous Zr₀.₆Ti₀.₄O₂ on GaN", "family": "amorphous insulators on GaN and silicon carbide", "design": {"channel": "GaN", "host": "Zr", "guest": "Ti", "share": 0.4, "nitrogen": 0}, "what": "one periodic stack of amorphous Zr₀.₆Ti₀.₄O₂ and GaN(0001), with two interfaces", "formula": "Ga120Ti14Zr21H18N120O79", "method": "Quenched from the melt with the learned potential PET-MAD, and partly relaxed in r²SCAN with the channel's inner planes held. The barriers use this stack's line-up, HSE06 edges for the channel, and dielectric-dependent PBE0 edges for the vibrating glass. The channel is two mirrored halves, whose backs are capped with hydrogen and face each other across a gap.", "check_against_measurements": {"summary": "Barriers for holes were compared with 18 photoemission values from three groups, mostly of simple oxides on GaN. A change of insulator within one group's values was 0.63 eV off, against 1.03 eV for predicting no change, but among the metal oxides alone it was hardly better than predicting no change. Barriers for electrons failed the same check (1.6 eV off, no better than no change), and oxynitrides, the interface's own dipole and the other properties are unchecked.", "properties": {"barrier for holes": {"bar": "missed, with an error in a change of 0.63 eV, where 0.5 was allowed and predicting no change gives 1.03", "least_change_taken_as_resolved": "0.65 eV"}}, "failed": {"barrier for electrons": "an error in a change of 1.63 eV, against a bar of 0.50 and 1.60 for predicting no change"}}, "known_limit": "Against 12 measured cases on GaN and SiC, ten of this method's conduction edges were within about 0.8 eV, as often high as low. MgO's was about 3 eV too low, and that of an oxide of Al and Ti 1.5 eV too high. So a change in the barrier for electrons between insulators was no better than predicting none.", "caveats": ["By our own rule, a cell is partly crystallised if its cations' strongest Bragg peak is over half a perfect crystal's. Glassy ones have 0.15 to 0.4 of it, and some lie between.", "The hybrid's gaps of these glasses can miss those of real films by about 2 eV either way. Silica's is 9.9 eV against a measured 8.9 (Afanas'ev and Stesmans, 2000), and MgO's barriers on GaN are 2.3 eV for holes and 0.1 for electrons, against a measured 1.2 and 2.8 (Supardan and colleagues, 2019)."], "against_photoemission": "This very pair wasn't compared. In the check's ZrO₂ on GaN, the insulator's conduction edge over the channel's valence edge is 0.32 eV below one group's measured value, and the barrier for holes is 0.75 eV above one group's measured value. This design may miss by another amount.", "quench_ps": 13.8, "partly_crystallised": false, "strongest_bragg_peak_of_the_cations": 0.27, "barriers_ev": {"electrons": 0.679, "holes": 1.156}, "r2scan_gap_at_one_k_point_ev": 2.406, "largest_force_left_ev_angstrom": 0.08, "structure_from_learned_potential": {"lattice_angstrom": [[9.567, 5.524, 0.0], [-9.567, 5.524, 0.0], [0.0, 0.0, 45.524]], "sites_fractional": [["Ga", 0.0013, 0.5037, 0.618], ["Ga", 0.1638, 0.8338, 0.6162], ["Ga", 0.9996, 0.0003, 0.6167], ["Ga", 0.1648, 0.3332, 0.6148], ["Ga", 0.3339, 0.6672, 0.614], ["Ga", 0.3357, 0.1693, 0.6128], ["Ga", 0.501, 0.5014, 0.6158], ["Ga", 0.6648, 0.8338, 0.6166], ["Ga", 0.4993, 0.0007, 0.6154], ["Ga", 0.6665, 0.3372, 0.6162], ["Ga", 0.8344, 0.6709, 0.6178], ["Ga", 0.8297, 0.1657, 0.6193], ["N", 0.1672, 0.6691, 0.6018], ["N", 0.3316, 0.9993, 0.6021], ["N", 0.1647, 0.166, 0.6016], ["N", 0.3331, 0.4988, 0.6014], ["N", 0.5005, 0.8339, 0.6014], ["N", 0.5012, 0.3369, 0.6009], ["N", 0.6671, 0.6683, 0.6026], ["N", 0.8332, 0.0012, 0.6034], ["N", 0.6673, 0.1704, 0.6027], ["N", 0.8348, 0.5044, 0.6033], ["N", 0.9989, 0.835, 0.602], ["N", 0.9959, 0.3327, 0.6038], ["Ga", 0.1663, 0.6668, 0.5593], ["Ga", 0.3329, 0.999, 0.559], ["Ga", 0.1657, 0.1662, 0.5589], ["Ga", 0.3336, 0.4997, 0.5589], ["Ga", 0.5005, 0.8334, 0.5589], ["Ga", 0.5009, 0.3344, 0.5586], ["Ga", 0.6672, 0.6671, 0.5596], ["Ga", 0.8335, 0.0005, 0.56], ["Ga", 0.6674, 0.1675, 0.5598], ["Ga", 0.834, 0.5011, 0.5601], ["Ga", 0.9996, 0.8334, 0.5594], ["Ga", 0.9985, 0.3331, 0.5601], ["N", 0.0, 0.5, 0.5452], ["N", 0.1667, 0.8333, 0.5452], ["N", 0.0, 0.0, 0.5452], ["N", 0.1667, 0.3333, 0.5452], ["N", 0.3333, 0.6667, 0.5452], ["N", 0.3333, 0.1667, 0.5452], ["N", 0.5, 0.5, 0.5452], ["N", 0.6667, 0.8333, 0.5452], ["N", 0.5, 0.0, 0.5452], ["N", 0.6667, 0.3333, 0.5452], ["N", 0.8333, 0.6667, 0.5452], ["N", 0.8333, 0.1667, 0.5452], ["Ga", 0.0, 0.5, 0.5022], ["Ga", 0.1667, 0.8333, 0.5022], ["Ga", 0.0, 0.0, 0.5022], ["Ga", 0.1667, 0.3333, 0.5022], ["Ga", 0.3333, 0.6667, 0.5022], ["Ga", 0.3333, 0.1667, 0.5022], ["Ga", 0.5, 0.5, 0.5022], ["Ga", 0.6667, 0.8333, 0.5022], ["Ga", 0.5, 0.0, 0.5022], ["Ga", 0.6667, 0.3333, 0.5022], ["Ga", 0.8333, 0.6667, 0.5022], ["Ga", 0.8333, 0.1667, 0.5022], ["N", 0.1667, 0.6667, 0.4882], ["N", 0.3333, 1.0, 0.4882], ["N", 0.1667, 0.1667, 0.4882], ["N", 0.3333, 0.5, 0.4882], ["N", 0.5, 0.8333, 0.4882], ["N", 0.5, 0.3333, 0.4882], ["N", 0.6667, 0.6667, 0.4882], ["N", 0.8333, 1.0, 0.4882], ["N", 0.6667, 0.1667, 0.4882], ["N", 0.8333, 0.5, 0.4882], ["N", 0.0, 0.8333, 0.4882], ["N", 1.0, 0.3333, 0.4882], ["Ga", 0.1667, 0.6667, 0.4452], ["Ga", 0.3333, 1.0, 0.4452], ["Ga", 0.1667, 0.1667, 0.4452], ["Ga", 0.3333, 0.5, 0.4452], ["Ga", 0.5, 0.8333, 0.4452], ["Ga", 0.5, 0.3333, 0.4452], ["Ga", 0.6667, 0.6667, 0.4452], ["Ga", 0.8333, 1.0, 0.4452], ["Ga", 0.6667, 0.1667, 0.4452], ["Ga", 0.8333, 0.5, 0.4452], ["Ga", 0.0, 0.8333, 0.4452], ["Ga", 1.0, 0.3333, 0.4452], ["N", 0.0, 0.5, 0.4311], ["N", 0.1667, 0.8333, 0.4311], ["N", 0.0, 0.0, 0.4311], ["N", 0.1667, 0.3333, 0.4311], ["N", 0.3333, 0.6667, 0.4311], ["N", 0.3333, 0.1667, 0.4311], ["N", 0.5, 0.5, 0.4311], ["N", 0.6667, 0.8333, 0.4311], ["N", 0.5, 0.0, 0.4311], ["N", 0.6667, 0.3333, 0.4311], ["N", 0.8333, 0.6667, 0.4311], ["N", 0.8333, 0.1667, 0.4311], ["Ga", 0.0, 0.5, 0.3881], ["Ga", 0.1667, 0.8333, 0.3881], ["Ga", 0.0, 0.0, 0.3881], ["Ga", 0.1667, 0.3333, 0.3881], ["Ga", 0.3333, 0.6667, 0.3881], ["Ga", 0.3333, 0.1667, 0.3881], ["Ga", 0.5, 0.5, 0.3881], ["Ga", 0.6667, 0.8333, 0.3881], ["Ga", 0.5, 0.0, 0.3881], ["Ga", 0.6667, 0.3333, 0.3881], ["Ga", 0.8333, 0.6667, 0.3881], ["Ga", 0.8333, 0.1667, 0.3881], ["N", 0.1667, 0.6667, 0.3741], ["N", 0.3333, 1.0, 0.3741], ["N", 0.1667, 0.1667, 0.3741], ["N", 0.3333, 0.5, 0.3741], ["N", 0.5, 0.8333, 0.3741], ["N", 0.5, 0.3333, 0.3741], ["N", 0.6667, 0.6667, 0.3741], ["N", 0.8333, 1.0, 0.3741], ["N", 0.6667, 0.1667, 0.3741], ["N", 0.8333, 0.5, 0.3741], ["N", 0.0, 0.8333, 0.3741], ["N", 1.0, 0.3333, 0.3741], ["H", 0.3333, 1.0, 0.3517], ["H", 0.1667, 0.1667, 0.3517], ["H", 0.3333, 0.5, 0.3517], ["H", 0.5, 0.8333, 0.3517], ["H", 0.6667, 0.6667, 0.3517], ["H", 0.6667, 0.1667, 0.3517], ["H", 0.8333, 0.5, 0.3517], ["H", 0.0, 0.8333, 0.3517], ["H", 1.0, 0.3333, 0.3517], ["Ga", 0.0012, 0.4986, 0.001], ["Ga", 0.164, 0.8328, 0.0003], ["Ga", 0.0007, 0.9986, 0.9974], ["Ga", 0.1658, 0.3321, 0.999], ["Ga", 0.3317, 0.6625, 0.0009], ["Ga", 0.3293, 0.162, 0.0008], ["Ga", 0.5, 0.4981, 0.0003], ["Ga", 0.6664, 0.8318, 0.999], ["Ga", 0.4945, 0.9941, 0.0003], ["Ga", 0.6665, 0.3336, 0.0017], ["Ga", 0.8327, 0.6671, 0.0002], ["Ga", 0.829, 0.1623, 0.9999], ["N", 0.1654, 0.6671, 0.0145], ["N", 0.3312, 0.9974, 0.0146], ["N", 0.1625, 0.1631, 0.0138], ["N", 0.3332, 0.4971, 0.0143], ["N", 0.5009, 0.8306, 0.0141], ["N", 0.4972, 0.3292, 0.0143], ["N", 0.6653, 0.6662, 0.0139], ["N", 0.8343, 0.9979, 0.0129], ["N", 0.662, 0.1632, 0.014], ["N", 0.8342, 0.502, 0.0147], ["N", 0.9981, 0.8331, 0.0136], ["N", 0.9978, 0.3281, 0.0141], ["Ga", 0.1665, 0.667, 0.0571], ["Ga", 0.3333, 0.9997, 0.0572], ["Ga", 0.1655, 0.166, 0.0565], ["Ga", 0.3332, 0.4993, 0.0569], ["Ga", 0.5006, 0.8329, 0.0569], ["Ga", 0.4994, 0.3327, 0.0571], ["Ga", 0.6665, 0.6669, 0.0568], ["Ga", 0.8341, 0.9997, 0.0563], ["Ga", 0.6661, 0.166, 0.057], ["Ga", 0.834, 0.5009, 0.0573], ["Ga", 0.9999, 0.8338, 0.0567], ["Ga", 0.0001, 0.3323, 0.0568], ["N", 0.0, 0.5, 0.0711], ["N", 0.1667, 0.8333, 0.0711], ["N", 0.0, 0.0, 0.0711], ["N", 0.1667, 0.3333, 0.0711], ["N", 0.3333, 0.6667, 0.0711], ["N", 0.3333, 0.1667, 0.0711], ["N", 0.5, 0.5, 0.0711], ["N", 0.6667, 0.8333, 0.0711], ["N", 0.5, 0.0, 0.0711], ["N", 0.6667, 0.3333, 0.0711], ["N", 0.8333, 0.6667, 0.0711], ["N", 0.8333, 0.1667, 0.0711], ["Ga", 0.0, 0.5, 0.1141], ["Ga", 0.1667, 0.8333, 0.1141], ["Ga", 0.0, 0.0, 0.1141], ["Ga", 0.1667, 0.3333, 0.1141], ["Ga", 0.3333, 0.6667, 0.1141], ["Ga", 0.3333, 0.1667, 0.1141], ["Ga", 0.5, 0.5, 0.1141], ["Ga", 0.6667, 0.8333, 0.1141], ["Ga", 0.5, 0.0, 0.1141], ["Ga", 0.6667, 0.3333, 0.1141], ["Ga", 0.8333, 0.6667, 0.1141], ["Ga", 0.8333, 0.1667, 0.1141], ["N", 0.1667, 0.6667, 0.1282], ["N", 0.3333, 1.0, 0.1282], ["N", 0.1667, 0.1667, 0.1282], ["N", 0.3333, 0.5, 0.1282], ["N", 0.5, 0.8333, 0.1282], ["N", 0.5, 0.3333, 0.1282], ["N", 0.6667, 0.6667, 0.1282], ["N", 0.8333, 1.0, 0.1282], ["N", 0.6667, 0.1667, 0.1282], ["N", 0.8333, 0.5, 0.1282], ["N", 0.0, 0.8333, 0.1282], ["N", 1.0, 0.3333, 0.1282], ["Ga", 0.1667, 0.6667, 0.1711], ["Ga", 0.3333, 1.0, 0.1711], ["Ga", 0.1667, 0.1667, 0.1711], ["Ga", 0.3333, 0.5, 0.1711], ["Ga", 0.5, 0.8333, 0.1711], ["Ga", 0.5, 0.3333, 0.1711], ["Ga", 0.6667, 0.6667, 0.1711], ["Ga", 0.8333, 1.0, 0.1711], ["Ga", 0.6667, 0.1667, 0.1711], ["Ga", 0.8333, 0.5, 0.1711], ["Ga", 0.0, 0.8333, 0.1711], ["Ga", 1.0, 0.3333, 0.1711], ["N", 0.0, 0.5, 0.1852], ["N", 0.1667, 0.8333, 0.1852], ["N", 0.0, 0.0, 0.1852], ["N", 0.1667, 0.3333, 0.1852], ["N", 0.3333, 0.6667, 0.1852], ["N", 0.3333, 0.1667, 0.1852], ["N", 0.5, 0.5, 0.1852], ["N", 0.6667, 0.8333, 0.1852], ["N", 0.5, 0.0, 0.1852], ["N", 0.6667, 0.3333, 0.1852], ["N", 0.8333, 0.6667, 0.1852], ["N", 0.8333, 0.1667, 0.1852], ["Ga", 0.0, 0.5, 0.2282], ["Ga", 0.1667, 0.8333, 0.2282], ["Ga", 0.0, 0.0, 0.2282], ["Ga", 0.1667, 0.3333, 0.2282], ["Ga", 0.3333, 0.6667, 0.2282], ["Ga", 0.3333, 0.1667, 0.2282], ["Ga", 0.5, 0.5, 0.2282], ["Ga", 0.6667, 0.8333, 0.2282], ["Ga", 0.5, 0.0, 0.2282], ["Ga", 0.6667, 0.3333, 0.2282], ["Ga", 0.8333, 0.6667, 0.2282], ["Ga", 0.8333, 0.1667, 0.2282], ["N", 0.1667, 0.6667, 0.2423], ["N", 0.3333, 1.0, 0.2423], ["N", 0.1667, 0.1667, 0.2423], ["N", 0.3333, 0.5, 0.2423], ["N", 0.5, 0.8333, 0.2423], ["N", 0.5, 0.3333, 0.2423], ["N", 0.6667, 0.6667, 0.2423], ["N", 0.8333, 1.0, 0.2423], ["N", 0.6667, 0.1667, 0.2423], ["N", 0.8333, 0.5, 0.2423], ["N", 0.0, 0.8333, 0.2423], ["N", 1.0, 0.3333, 0.2423], ["H", 0.3333, 1.0, 0.2647], ["H", 0.1667, 0.1667, 0.2647], ["H", 0.3333, 0.5, 0.2647], ["H", 0.5, 0.8333, 0.2647], ["H", 0.6667, 0.6667, 0.2647], ["H", 0.6667, 0.1667, 0.2647], ["H", 0.8333, 0.5, 0.2647], ["H", 0.0, 0.8333, 0.2647], ["H", 1.0, 0.3333, 0.2647], ["O", 0.03, 0.0105, 0.658], ["O", 0.2652, 0.1638, 0.908], ["Zr", 0.6575, 0.9098, 0.754], ["O", 0.7857, 0.9839, 0.9047], ["Zr", 0.4683, 0.1554, 0.8953], ["O", 0.1392, 0.8205, 0.6568], ["O", 0.4891, 0.2963, 0.8643], ["Ti", 0.3435, 0.5965, 0.7347], ["O", 0.8006, 0.1341, 0.6593], ["O", 0.2661, 0.5667, 0.8041], ["Zr", 0.284, 0.7805, 0.9365], ["O", 0.4675, 0.3958, 0.7772], ["O", 0.171, 0.8515, 0.9592], ["O", 0.1842, 0.3263, 0.6557], ["Zr", 0.9578, 0.0816, 0.8201], ["O", 0.4923, 0.7194, 0.7636], ["O", 0.1911, 0.1231, 0.779], ["O", 0.0281, 0.8369, 0.7776], ["O", 0.5186, 0.4807, 0.9602], ["Ti", 0.3429, 0.0214, 0.7128], ["Ti", 0.6159, 0.4661, 0.751], ["O", 0.6912, 0.6394, 0.9084], ["O", 0.3039, 0.9637, 0.9106], ["O", 0.7115, 0.4449, 0.8135], ["Zr", 0.848, 0.3365, 0.9379], ["O", 0.6586, 0.3316, 0.7522], ["Ti", 0.1809, 0.0105, 0.9326], ["O", 0.0037, 0.9765, 0.9556], ["O", 0.4931, 0.1864, 0.701], ["Zr", 0.1679, 0.6763, 0.6816], ["O", 0.0481, 0.2696, 0.8004], ["O", 0.4723, 0.9574, 0.96], ["O", 0.6684, 0.8632, 0.7127], ["O", 0.2389, 0.8202, 0.7905], ["Zr", 0.2408, 0.0016, 0.8029], ["O", 0.9977, 0.4734, 0.9616], ["Zr", 0.3341, 0.8097, 0.868], ["O", 0.1464, 0.6787, 0.8993], ["O", 0.645, 0.3598, 0.6556], ["Zr", 0.0144, 0.8411, 0.8592], ["O", 0.8394, 0.7145, 0.6578], ["O", 0.6531, 0.0746, 0.7304], ["O", 0.0163, 0.2108, 0.8566], ["Zr", 0.5914, 0.0578, 0.8247], ["O", 0.8636, 0.8149, 0.8271], ["Ti", 0.8534, 0.7915, 0.7878], ["O", 0.4395, 0.8344, 0.8284], ["Zr", 0.08, 0.6975, 0.7578], ["O", 0.7418, 0.2387, 0.8481], ["Zr", 0.5107, 0.3716, 0.8229], ["O", 0.307, 0.3551, 0.8253], ["Ti", 0.2068, 0.1778, 0.6753], ["O", 0.5378, 0.9604, 0.7811], ["O", 0.1035, 0.0256, 0.8323], ["O", 0.1981, 0.8635, 0.8474], ["Zr", 0.8505, 0.3908, 0.8111], ["O", 0.7635, 0.0244, 0.8373], ["O", 0.3156, 0.6598, 0.9613], ["Ti", 0.6971, 0.5092, 0.9377], ["O", 0.8156, 0.6769, 0.959], ["O", 0.3495, 0.1927, 0.6537], ["Zr", 0.8318, 0.84, 0.9288], ["O", 0.6994, 0.3661, 0.9615], ["O", 0.2121, 0.5311, 0.7024], ["O", 0.9192, 0.6335, 0.8631], ["O", 0.0073, 0.465, 0.8444], ["O", 0.3275, 0.3238, 0.6975], ["Zr", 0.3425, 0.3416, 0.9357], ["Ti", 0.5185, 0.3431, 0.6811], ["O", 0.7207, 0.2004, 0.7912], ["O", 0.8695, 0.8131, 0.7076], ["O", 0.1946, 0.3334, 0.9596], ["O", 0.4527, 0.8374, 0.9073], ["O", 0.3081, 0.1489, 0.9601], ["O", 0.6579, 0.157, 0.9103], ["O", 0.3214, 0.6394, 0.6544], ["Ti", 0.9805, 0.5375, 0.8836], ["O", 0.2512, 0.6799, 0.7516], ["Ti", 0.3612, 0.7464, 0.7913], ["O", 0.4829, 0.0305, 0.8641], ["Ti", 0.3257, 0.4969, 0.6761], ["O", 0.8372, 0.4967, 0.914], ["O", 0.9604, 0.5252, 0.7781], ["Zr", 0.1846, 0.442, 0.8409], ["O", 0.0567, 0.7171, 0.7131], ["O", 0.0246, 0.532, 0.6572], ["O", 0.3506, 0.8714, 0.7031], ["O", 0.4679, 0.6148, 0.7045], ["Ti", 0.0041, 0.8506, 0.6819], ["Ti", 0.5825, 0.142, 0.7585], ["O", 0.6191, 0.4943, 0.71], ["O", 0.8281, 0.944, 0.7791], ["Zr", 0.642, 0.9971, 0.6811], ["Zr", 0.6273, 0.9775, 0.9327], ["O", 0.3814, 0.4591, 0.8982], ["O", 0.9446, 0.3472, 0.8983], ["O", 0.1769, 0.02, 0.7013], ["O", 0.737, 0.6384, 0.766], ["O", 0.6877, 0.8528, 0.9574], ["O", 0.5016, 0.9847, 0.6548], ["O", 0.7908, 0.1489, 0.9596], ["O", 0.545, 0.3581, 0.9158], ["O", 0.2683, 0.4261, 0.7471], ["Zr", 0.2426, 0.3178, 0.7828], ["Zr", 0.6776, 0.7031, 0.6875], ["O", 0.0071, 0.8938, 0.902], ["O", 0.3877, 0.0552, 0.7525], ["O", 0.4455, 0.1386, 0.8117], ["O", 0.5677, 0.5457, 0.8468], ["Zr", 0.8322, 0.16, 0.8754], ["Ti", 0.5425, 0.4883, 0.8839], ["O", 0.502, 0.5108, 0.6574], ["O", 0.6546, 0.8323, 0.6577], ["O", 0.2869, 0.6087, 0.8633]]}, "structure_after_r2scan": {"lattice_angstrom": [[9.567, 5.524, 0.0], [-9.567, 5.524, 0.0], [0.0, 0.0, 45.524]], "sites_fractional": [["Ga", 0.0021, 0.5034, 0.618], ["Ga", 0.1649, 0.8335, 0.6162], ["Ga", 0.001, 0.0004, 0.6169], ["Ga", 0.1659, 0.3328, 0.6151], ["Ga", 0.3347, 0.667, 0.6143], ["Ga", 0.3367, 0.1694, 0.6128], ["Ga", 0.5018, 0.5015, 0.6159], ["Ga", 0.6661, 0.8337, 0.6167], ["Ga", 0.5012, 0.001, 0.6158], ["Ga", 0.6678, 0.3378, 0.616], ["Ga", 0.8355, 0.6711, 0.6178], ["Ga", 0.8312, 0.1658, 0.6191], ["N", 0.1683, 0.6689, 0.6018], ["N", 0.3332, 0.9995, 0.6023], ["N", 0.166, 0.1661, 0.6016], ["N", 0.334, 0.4987, 0.6015], ["N", 0.5015, 0.8338, 0.6016], ["N", 0.5021, 0.3372, 0.6009], ["N", 0.6681, 0.6682, 0.6027], ["N", 0.8345, 0.0011, 0.6034], ["N", 0.6686, 0.1708, 0.6028], ["N", 0.8363, 0.505, 0.6033], ["N", 0.0001, 0.8352, 0.6021], ["N", 0.9976, 0.333, 0.6038], ["Ga", 0.1665, 0.6668, 0.5593], ["Ga", 0.3332, 0.999, 0.5592], ["Ga", 0.1658, 0.1662, 0.5589], ["Ga", 0.3337, 0.4997, 0.559], ["Ga", 0.5005, 0.8334, 0.5591], ["Ga", 0.501, 0.3346, 0.5586], ["Ga", 0.6673, 0.6671, 0.5597], ["Ga", 0.8337, 0.0005, 0.5601], ["Ga", 0.6675, 0.1676, 0.5598], ["Ga", 0.8342, 0.5014, 0.56], ["Ga", 0.9997, 0.8335, 0.5595], ["Ga", 0.9988, 0.3332, 0.5602], ["N", 0.0, 0.5, 0.5452], ["N", 0.1667, 0.8333, 0.5452], ["N", 0.0, 0.0, 0.5452], ["N", 0.1667, 0.3333, 0.5452], ["N", 0.3333, 0.6667, 0.5452], ["N", 0.3333, 0.1667, 0.5452], ["N", 0.5, 0.5, 0.5452], ["N", 0.6667, 0.8333, 0.5452], ["N", 0.5, 0.0, 0.5452], ["N", 0.6667, 0.3333, 0.5452], ["N", 0.8333, 0.6667, 0.5452], ["N", 0.8333, 0.1667, 0.5452], ["Ga", 0.0, 0.5, 0.5022], ["Ga", 0.1667, 0.8333, 0.5022], ["Ga", 0.0, 0.0, 0.5022], ["Ga", 0.1667, 0.3333, 0.5022], ["Ga", 0.3333, 0.6667, 0.5022], ["Ga", 0.3333, 0.1667, 0.5022], ["Ga", 0.5, 0.5, 0.5022], ["Ga", 0.6667, 0.8333, 0.5022], ["Ga", 0.5, 0.0, 0.5022], ["Ga", 0.6667, 0.3333, 0.5022], ["Ga", 0.8333, 0.6667, 0.5022], ["Ga", 0.8333, 0.1667, 0.5022], ["N", 0.1667, 0.6667, 0.4882], ["N", 0.3333, 1.0, 0.4882], ["N", 0.1667, 0.1667, 0.4882], ["N", 0.3333, 0.5, 0.4882], ["N", 0.5, 0.8333, 0.4882], ["N", 0.5, 0.3333, 0.4882], ["N", 0.6667, 0.6667, 0.4882], ["N", 0.8333, 1.0, 0.4882], ["N", 0.6667, 0.1667, 0.4882], ["N", 0.8333, 0.5, 0.4882], ["N", 0.0, 0.8333, 0.4882], ["N", 1.0, 0.3333, 0.4882], ["Ga", 0.1667, 0.6667, 0.4452], ["Ga", 0.3333, 1.0, 0.4452], ["Ga", 0.1667, 0.1667, 0.4452], ["Ga", 0.3333, 0.5, 0.4452], ["Ga", 0.5, 0.8333, 0.4452], ["Ga", 0.5, 0.3333, 0.4452], ["Ga", 0.6667, 0.6667, 0.4452], ["Ga", 0.8333, 1.0, 0.4452], ["Ga", 0.6667, 0.1667, 0.4452], ["Ga", 0.8333, 0.5, 0.4452], ["Ga", 0.0, 0.8333, 0.4452], ["Ga", 1.0, 0.3333, 0.4452], ["N", 0.0, 0.5, 0.4311], ["N", 0.1667, 0.8333, 0.4311], ["N", 0.0, 0.0, 0.4311], ["N", 0.1667, 0.3333, 0.4311], ["N", 0.3333, 0.6667, 0.4311], ["N", 0.3333, 0.1667, 0.4311], ["N", 0.5, 0.5, 0.4311], ["N", 0.6667, 0.8333, 0.4311], ["N", 0.5, 0.0, 0.4311], ["N", 0.6667, 0.3333, 0.4311], ["N", 0.8333, 0.6667, 0.4311], ["N", 0.8333, 0.1667, 0.4311], ["Ga", 0.0, 0.5, 0.3881], ["Ga", 0.1667, 0.8333, 0.3881], ["Ga", 0.0, 0.0, 0.3881], ["Ga", 0.1667, 0.3333, 0.3881], ["Ga", 0.3333, 0.6667, 0.3881], ["Ga", 0.3333, 0.1667, 0.3881], ["Ga", 0.5, 0.5, 0.3881], ["Ga", 0.6667, 0.8333, 0.3881], ["Ga", 0.5, 0.0, 0.3881], ["Ga", 0.6667, 0.3333, 0.3881], ["Ga", 0.8333, 0.6667, 0.3881], ["Ga", 0.8333, 0.1667, 0.3881], ["N", 0.1667, 0.6667, 0.3741], ["N", 0.3333, 1.0, 0.3741], ["N", 0.1667, 0.1667, 0.3741], ["N", 0.3333, 0.5, 0.3741], ["N", 0.5, 0.8333, 0.3741], ["N", 0.5, 0.3333, 0.3741], ["N", 0.6667, 0.6667, 0.3741], ["N", 0.8333, 1.0, 0.3741], ["N", 0.6667, 0.1667, 0.3741], ["N", 0.8333, 0.5, 0.3741], ["N", 0.0, 0.8333, 0.3741], ["N", 1.0, 0.3333, 0.3741], ["H", 0.3333, 1.0, 0.3517], ["H", 0.1667, 0.1667, 0.3517], ["H", 0.3333, 0.5, 0.3517], ["H", 0.5, 0.8333, 0.3517], ["H", 0.6667, 0.6667, 0.3517], ["H", 0.6667, 0.1667, 0.3517], ["H", 0.8333, 0.5, 0.3517], ["H", 0.0, 0.8333, 0.3517], ["H", 1.0, 0.3333, 0.3517], ["Ga", 0.002, 0.5001, 0.0009], ["Ga", 0.1647, 0.8339, 0.0003], ["Ga", 0.0012, 0.9996, 0.9977], ["Ga", 0.1664, 0.3328, 0.999], ["Ga", 0.3326, 0.664, 0.0008], ["Ga", 0.3302, 0.1633, 0.0007], ["Ga", 0.5008, 0.4993, 0.0003], ["Ga", 0.6667, 0.8331, 0.9991], ["Ga", 0.495, 0.9953, 0.0004], ["Ga", 0.6674, 0.335, 0.0016], ["Ga", 0.8331, 0.6683, 0.0002], ["Ga", 0.8296, 0.1635, 0.9999], ["N", 0.1666, 0.6684, 0.0144], ["N", 0.3316, 0.9985, 0.0145], ["N", 0.1634, 0.1641, 0.0138], ["N", 0.3338, 0.4982, 0.0142], ["N", 0.5015, 0.8318, 0.0142], ["N", 0.4982, 0.3306, 0.0142], ["N", 0.666, 0.6675, 0.0139], ["N", 0.8349, 0.9992, 0.0129], ["N", 0.6628, 0.1645, 0.014], ["N", 0.8351, 0.5033, 0.0146], ["N", 0.9988, 0.834, 0.0137], ["N", 0.9984, 0.3295, 0.0139], ["Ga", 0.1667, 0.6672, 0.0571], ["Ga", 0.3333, 0.9999, 0.0572], ["Ga", 0.1655, 0.1662, 0.0566], ["Ga", 0.3332, 0.4995, 0.0569], ["Ga", 0.5006, 0.833, 0.0569], ["Ga", 0.4995, 0.3328, 0.0571], ["Ga", 0.6664, 0.667, 0.0568], ["Ga", 0.8341, 0.9999, 0.0563], ["Ga", 0.666, 0.1662, 0.057], ["Ga", 0.8341, 0.5011, 0.0572], ["Ga", 0.9999, 0.8338, 0.0567], ["Ga", 0.0001, 0.3325, 0.0567], ["N", 0.0, 0.5, 0.0711], ["N", 0.1667, 0.8333, 0.0711], ["N", 0.0, 0.0, 0.0711], ["N", 0.1667, 0.3333, 0.0711], ["N", 0.3333, 0.6667, 0.0711], ["N", 0.3333, 0.1667, 0.0711], ["N", 0.5, 0.5, 0.0711], ["N", 0.6667, 0.8333, 0.0711], ["N", 0.5, 0.0, 0.0711], ["N", 0.6667, 0.3333, 0.0711], ["N", 0.8333, 0.6667, 0.0711], ["N", 0.8333, 0.1667, 0.0711], ["Ga", 0.0, 0.5, 0.1141], ["Ga", 0.1667, 0.8333, 0.1141], ["Ga", 0.0, 0.0, 0.1141], ["Ga", 0.1667, 0.3333, 0.1141], ["Ga", 0.3333, 0.6667, 0.1141], ["Ga", 0.3333, 0.1667, 0.1141], ["Ga", 0.5, 0.5, 0.1141], ["Ga", 0.6667, 0.8333, 0.1141], ["Ga", 0.5, 0.0, 0.1141], ["Ga", 0.6667, 0.3333, 0.1141], ["Ga", 0.8333, 0.6667, 0.1141], ["Ga", 0.8333, 0.1667, 0.1141], ["N", 0.1667, 0.6667, 0.1282], ["N", 0.3333, 1.0, 0.1282], ["N", 0.1667, 0.1667, 0.1282], ["N", 0.3333, 0.5, 0.1282], ["N", 0.5, 0.8333, 0.1282], ["N", 0.5, 0.3333, 0.1282], ["N", 0.6667, 0.6667, 0.1282], ["N", 0.8333, 1.0, 0.1282], ["N", 0.6667, 0.1667, 0.1282], ["N", 0.8333, 0.5, 0.1282], ["N", 0.0, 0.8333, 0.1282], ["N", 1.0, 0.3333, 0.1282], ["Ga", 0.1667, 0.6667, 0.1711], ["Ga", 0.3333, 1.0, 0.1711], ["Ga", 0.1667, 0.1667, 0.1711], ["Ga", 0.3333, 0.5, 0.1711], ["Ga", 0.5, 0.8333, 0.1711], ["Ga", 0.5, 0.3333, 0.1711], ["Ga", 0.6667, 0.6667, 0.1711], ["Ga", 0.8333, 1.0, 0.1711], ["Ga", 0.6667, 0.1667, 0.1711], ["Ga", 0.8333, 0.5, 0.1711], ["Ga", 0.0, 0.8333, 0.1711], ["Ga", 1.0, 0.3333, 0.1711], ["N", 0.0, 0.5, 0.1852], ["N", 0.1667, 0.8333, 0.1852], ["N", 0.0, 0.0, 0.1852], ["N", 0.1667, 0.3333, 0.1852], ["N", 0.3333, 0.6667, 0.1852], ["N", 0.3333, 0.1667, 0.1852], ["N", 0.5, 0.5, 0.1852], ["N", 0.6667, 0.8333, 0.1852], ["N", 0.5, 0.0, 0.1852], ["N", 0.6667, 0.3333, 0.1852], ["N", 0.8333, 0.6667, 0.1852], ["N", 0.8333, 0.1667, 0.1852], ["Ga", 0.0, 0.5, 0.2282], ["Ga", 0.1667, 0.8333, 0.2282], ["Ga", 0.0, 0.0, 0.2282], ["Ga", 0.1667, 0.3333, 0.2282], ["Ga", 0.3333, 0.6667, 0.2282], ["Ga", 0.3333, 0.1667, 0.2282], ["Ga", 0.5, 0.5, 0.2282], ["Ga", 0.6667, 0.8333, 0.2282], ["Ga", 0.5, 0.0, 0.2282], ["Ga", 0.6667, 0.3333, 0.2282], ["Ga", 0.8333, 0.6667, 0.2282], ["Ga", 0.8333, 0.1667, 0.2282], ["N", 0.1667, 0.6667, 0.2423], ["N", 0.3333, 1.0, 0.2423], ["N", 0.1667, 0.1667, 0.2423], ["N", 0.3333, 0.5, 0.2423], ["N", 0.5, 0.8333, 0.2423], ["N", 0.5, 0.3333, 0.2423], ["N", 0.6667, 0.6667, 0.2423], ["N", 0.8333, 1.0, 0.2423], ["N", 0.6667, 0.1667, 0.2423], ["N", 0.8333, 0.5, 0.2423], ["N", 0.0, 0.8333, 0.2423], ["N", 1.0, 0.3333, 0.2423], ["H", 0.3333, 1.0, 0.2647], ["H", 0.1667, 0.1667, 0.2647], ["H", 0.3333, 0.5, 0.2647], ["H", 0.5, 0.8333, 0.2647], ["H", 0.6667, 0.6667, 0.2647], ["H", 0.6667, 0.1667, 0.2647], ["H", 0.8333, 0.5, 0.2647], ["H", 0.0, 0.8333, 0.2647], ["H", 1.0, 0.3333, 0.2647], ["O", 0.0342, 0.0102, 0.6579], ["O", 0.2634, 0.1656, 0.9081], ["Zr", 0.6591, 0.9052, 0.7542], ["O", 0.7846, 0.9859, 0.9053], ["Zr", 0.4683, 0.1578, 0.8952], ["O", 0.1419, 0.8188, 0.6568], ["O", 0.4875, 0.2991, 0.8642], ["Ti", 0.3362, 0.5899, 0.735], ["O", 0.8072, 0.1347, 0.6591], ["O", 0.263, 0.5731, 0.8043], ["Zr", 0.2828, 0.7814, 0.9364], ["O", 0.4626, 0.3867, 0.7762], ["O", 0.1714, 0.853, 0.9593], ["O", 0.1865, 0.3252, 0.6557], ["Zr", 0.9488, 0.0741, 0.8219], ["O", 0.4874, 0.7181, 0.7636], ["O", 0.1959, 0.1105, 0.7775], ["O", 0.0147, 0.8238, 0.7814], ["O", 0.5178, 0.4824, 0.9601], ["Ti", 0.3485, 0.0198, 0.7121], ["Ti", 0.6131, 0.4634, 0.7508], ["O", 0.6897, 0.6414, 0.9086], ["O", 0.3041, 0.9672, 0.911], ["O", 0.7089, 0.4532, 0.8126], ["Zr", 0.8496, 0.3408, 0.9383], ["O", 0.6655, 0.3363, 0.7509], ["Ti", 0.1805, 0.0128, 0.9329], ["O", 0.0032, 0.9784, 0.9561], ["O", 0.498, 0.1858, 0.6997], ["Zr", 0.1672, 0.6734, 0.6818], ["O", 0.0431, 0.2523, 0.7991], ["O", 0.4727, 0.9604, 0.9602], ["O", 0.6685, 0.8578, 0.7128], ["O", 0.2402, 0.8264, 0.7888], ["Zr", 0.2388, 0.9981, 0.8052], ["O", 0.9998, 0.4803, 0.9613], ["Zr", 0.3358, 0.8105, 0.8677], ["O", 0.1466, 0.6804, 0.899], ["O", 0.6482, 0.3638, 0.6552], ["Zr", 0.0143, 0.8423, 0.8604], ["O", 0.8413, 0.7137, 0.6579], ["O", 0.6648, 0.0748, 0.7299], ["O", 0.0092, 0.2103, 0.8567], ["Zr", 0.5885, 0.0616, 0.8244], ["O", 0.8586, 0.8224, 0.8305], ["Ti", 0.8419, 0.7809, 0.7912], ["O", 0.4358, 0.8387, 0.8275], ["Zr", 0.0768, 0.6985, 0.7582], ["O", 0.7384, 0.2448, 0.8483], ["Zr", 0.5063, 0.3721, 0.8226], ["O", 0.303, 0.3537, 0.8236], ["Ti", 0.2089, 0.1761, 0.6756], ["O", 0.5463, 0.9649, 0.7807], ["O", 0.1028, 0.0268, 0.8335], ["O", 0.1974, 0.8629, 0.8475], ["Zr", 0.8468, 0.3964, 0.8118], ["O", 0.7547, 0.0256, 0.8384], ["O", 0.3184, 0.6638, 0.9612], ["Ti", 0.696, 0.5119, 0.9376], ["O", 0.8143, 0.6787, 0.9592], ["O", 0.3513, 0.1933, 0.6535], ["Zr", 0.8311, 0.8431, 0.9293], ["O", 0.6999, 0.3691, 0.9615], ["O", 0.2101, 0.5269, 0.7023], ["O", 0.9184, 0.6346, 0.8624], ["O", 0.0079, 0.4667, 0.8444], ["O", 0.3301, 0.3229, 0.6978], ["Zr", 0.3416, 0.343, 0.9357], ["Ti", 0.5209, 0.3424, 0.681], ["O", 0.7209, 0.2074, 0.7916], ["O", 0.871, 0.8113, 0.7076], ["O", 0.1929, 0.3344, 0.9594], ["O", 0.4522, 0.8401, 0.9074], ["O", 0.3096, 0.1528, 0.9601], ["O", 0.6584, 0.1596, 0.9102], ["O", 0.3217, 0.6383, 0.6546], ["Ti", 0.9796, 0.539, 0.8838], ["O", 0.2461, 0.677, 0.7515], ["Ti", 0.3611, 0.7488, 0.7904], ["O", 0.4836, 0.0315, 0.8645], ["Ti", 0.3268, 0.4955, 0.6762], ["O", 0.8373, 0.5004, 0.9139], ["O", 0.9605, 0.5259, 0.7786], ["Zr", 0.1856, 0.4458, 0.8401], ["O", 0.0583, 0.7188, 0.713], ["O", 0.0246, 0.5301, 0.6573], ["O", 0.3526, 0.8677, 0.7024], ["O", 0.4649, 0.6109, 0.7053], ["Ti", 0.0054, 0.848, 0.6821], ["Ti", 0.5942, 0.1462, 0.7572], ["O", 0.6206, 0.4941, 0.7096], ["O", 0.8232, 0.9352, 0.7808], ["Zr", 0.6497, 0.9981, 0.6811], ["Zr", 0.6265, 0.98, 0.933], ["O", 0.3816, 0.4601, 0.8982], ["O", 0.9434, 0.3506, 0.8985], ["O", 0.1818, 0.0197, 0.701], ["O", 0.7265, 0.6382, 0.7665], ["O", 0.6867, 0.8558, 0.9577], ["O", 0.5094, 0.9888, 0.6552], ["O", 0.7924, 0.1536, 0.9596], ["O", 0.5452, 0.3598, 0.9157], ["O", 0.2571, 0.4194, 0.7478], ["Zr", 0.2344, 0.3007, 0.7816], ["Zr", 0.6775, 0.7006, 0.6878], ["O", 0.0072, 0.894, 0.9031], ["O", 0.404, 0.0599, 0.7508], ["O", 0.4428, 0.1393, 0.8127], ["O", 0.5617, 0.5462, 0.8463], ["Zr", 0.8255, 0.1628, 0.8756], ["Ti", 0.542, 0.4899, 0.8836], ["O", 0.502, 0.5109, 0.6574], ["O", 0.6571, 0.8308, 0.6577], ["O", 0.2906, 0.6095, 0.863]]}, "definitions": "The barrier for holes is the channel's valence edge less the insulator's, and that for electrons is the insulator's conduction edge less the channel's. By our own rule, the glass's valence edge passes over one filled level for every 20 anions, which in oxides usually puts it 0.2 to 0.7 eV under the highest, and with nitrogen can put it further. Its conduction edge passes over up to as many empty levels that are spread over fewer than ten atoms.", "run_times": ["r²SCAN and HSE06 on the channel's crystal (4 atoms): 11 s on 16 vCPUs (Intel Xeon).", "melt, quench and vibrations of the glass with PET-MAD, 6 runs (105 atoms): 2,204 to 2,506 s each on 4 vCPUs (AMD EPYC).", "r²SCAN relaxation of the glass in the DFT code, 6 runs (105 atoms): 229 to 558 s each on 16 vCPUs (AMD EPYC).", "levels of the glass in the DFT code, once with HSE06 and twice with dielectric-dependent PBE0, 6 runs (105 atoms): 241 to 384 s each on 16 vCPUs (AMD EPYC).", "melt and quench of the insulator on the channel with PET-MAD, 10 runs (282 atoms): 758 to 1,678 s each on 16 vCPUs (AMD EPYC, Intel Xeon).", "r²SCAN relaxation of the stack in the DFT code, 10 runs (372 atoms): 337 to 527 s each on 16 vCPUs (AMD EPYC, Intel Xeon)."]}